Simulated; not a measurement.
{"formula": "Cs2KCuF6", "space_group": "Fm-3m", "property": "magnetic ground state among collinear orders", "method": {"name": "r²SCAN", "program": "dft", "known_error": "On insulators without a U in our tests, it told rightly whether a magnet has a net moment or is an antiferromagnet in 124 of 135, missed measured ordered moments by 0.4 μB on average, and gave an order to 9 of 22 that really have none. Its competing phases and elements may have used one too. Put on one zero, their energies agreed within 0.13 meV per atom in nine of ten, but about one magnetic run in fifty ended in another state."}, "notes": ["The moments are spins alone, and a site's is that within a sphere whose radius is about 0.4 of its atom's shortest bond."], "caution": "Some of these results are doubtful; see the notes after them.", "values": {"magnetic_order": "antiferromagnetic", "kind_of_order_is_decided_in_this_method": true, "net_moment_μB_per_formula_unit": 0.0, "site_moments_μB": {"Cu": [1.22, -1.22], "F": [0.13, -0.13]}, "list_of_orders": [{"order": "the ground state's order (spins opposed in half of the Cu–Cu pairs at 6.33 Å)", "energy_meV_per_magnetic_atom": -1.0}, {"order": "spins opposed in 2/3 of the Cu–Cu pairs at 6.33 Å", "energy_meV_per_magnetic_atom": -0.1}, {"order": "parallel spins", "energy_meV_per_magnetic_atom": 0}, {"order": "no moments", "energy_meV_per_magnetic_atom": 1225}]}, "structure": {"cell": {"a": 8.947}, "sites": [["Cs", "8c", 0.25, 0.25, 0.25], ["K", "4a", 0, 0, 0], ["Cu", "4b", 0.5, 0.5, 0.5], ["F", "24e", 0.2874, 0, 0]], "relaxed_in": "r²SCAN", "starting_structure": "a calculated one from the Materials Project"}, "ground_state": {"method": "r²SCAN", "program": "dft", "energy_above_hull_meV_per_atom": 0}, "notes_on_the_results": {"notes": ["By their coarse meshes of k-points, the list's energies can be several meV off.", "Spins are opposed in half of the Cu–Cu pairs at 6.33 Å and in all at 8.95 Å. The spins form alternating (111) layers, 5.2 Å apart.", "This is the lowest state found from four collinear starts. The list's distances and energies, per Cu, are from rougher runs with fewer k-points, on the structure relaxed from parallel spins. With the full k-points, and relaxed only where that promised a gain, this state lies 1.0 meV per Cu below parallel spins. Relaxing this order promised next to no gain, so its structure is the one to which the parallel start relaxed. In the list, the state at +1225 is a metal.", "Without a U, the gap in r²SCAN of a compound with moments on an open d shell can be several times too narrow."]}}